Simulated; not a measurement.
{"defect": "interstitial O", "place": "7.2 Å into the 4H-SiC from interface 1, the Si face, (0001), of 4H-SiC under SiO₂", "stack": "SiO₂ on the polar faces of 4H-SiC", "series": ["interstitial O in a stack of SiO₂ on the polar faces of 4H-SiC, by its depth at interface 1, the Si face, (0001), of 4H-SiC under SiO₂"], "model": "The clean cell has 282 atoms and is 11.1 × 11.1 Å in the plane. It repeats 15 Å of 4H-SiC and 11 Å of amorphous SiO₂, with no vacuum. In the plane the 4H-SiC has r²SCAN's lattice constant (a = 3.078 Å). The film is one small, fully bonded network of about 2.2 g/cm³, which stands in for the glass. Interface 1 has 11 Si–O bonds to the film, with one C adatom on three Si. Interface 2 has eight C–Si and three C–O bonds to the film. The cell is one of 48 networks that were annealed by switching bonds under a model of springs, with eight H atoms on chosen sorts of site. The learned potential PET-MAD relaxed the lowest, and r²SCAN chose among eight for a low energy, a clean gap, a small field in the channel and a usual density. The cell was aged until 47 anneals and pushes with PET-MAD proposed nothing that r²SCAN put 0.01 eV lower. r²SCAN then relaxed its atoms and its period. A real interface has many local structures, and this is only one.", "method": "Plane-wave PAW DFT in our DFT code, with waves that fade out about a cutoff of 510 eV and end at 561, the one k-point (¼, ¼, ¼) and 0.01 eV of Gaussian smearing. The meta-GGA r²SCAN and the screened hybrid HSE06 each relaxed all the atoms, at a fixed lattice. The learned potential PET-MAD, which knows no charge, relaxed 68 starts near this site and proposed 32 forms. Rough neutral single points, and then the relaxed states' orbitals, suggested which charges could be stable with the Fermi level between about -0.3 and 3.4 eV on HSE06's scale below. No charge past ±4 was tried, nor past ±2 in a cell that differs from the clean one only by an O atom or an added H. r²SCAN relaxed the likeliest forms, and some that were built by rule, with the charge +2, +1, 0, −1 or −2. In each charge that it held, it also relaxed any new form among the lowest two that another learned potential found from those forms and 32 or more distortions. That search had two rounds, whose starts and forms are counted together, repeats included. The second had more and other distortions, and handed up to twice as many forms to r²SCAN. HSE06 relaxed the lowest of them and further starts, with the charge +2, +1, 0, −1 or −2. Each charge's lowest state was then solved again, in every functional, with a free spin and a search for lower electronic states. A charge counts only if it stays at the defect. Its periodic images are removed by this study's own solution of Komsa and Pasquarello's model, with a Gaussian charge and a fitted dipole between layers of calculated permittivity, lined up at the far atoms. As a check, HSE06 relaxed each state again in a cell of twice the area, without that search. A layer's band edges are calculated apart, in the same functional on a k-mesh, and lined up by the potential at its inner atoms. They are the bulk material's, and lack a thin layer's confinement, though a monolayer's are those of the lone sheet. A crystal's have r²SCAN's shift from spin–orbit coupling, which nothing else has, and a glass's lie in the tails of its bands. No energy has vibrations or temperature.", "known_errors": "Against 10 measured levels of dangling bonds at Si and SiC under SiO₂, HSE06 was 0.58 eV off on average (28% of the gap). That failed our check, as it did no better between like cases than predicting no change. On Si its +1/0 levels were on average 0.31 eV too low (28%), and its 0/−1 levels 0.13 eV too high (12%). On SiC those of a C adatom over a second-layer C, which may not be the measured centre, were 2.01 eV too high (62%). On the hollow site, which was tried afterwards, its +1/0 level was 0.43 eV too low (13%), and its 0/−1 level 0.92 eV too high (28%). Against 46 measured levels of main-group defects in bulk crystals, placed in the middle of such stacks' channels, HSE06 gave a value for 43, and was 0.13 eV off on average (7% of the gap). That missed our marks, but beat predicting no change between like cases. Against 24 measured levels of transition metals placed likewise, HSE06 was 0.18 eV off on average (13% of the gap). That passed our check. Against 9 measured levels in insulators, which are less surely assigned, HSE06 gave a value for 7, and was 0.54 eV off on average (8% of the insulator's calculated gap), mostly too low. That missed our marks, but beat predicting no change between like cases. Against 36 measured valence offsets at insulators, HSE06 was 0.73 eV off on average (36% of their size), mostly too low. That missed our marks, but beat predicting no change between like cases. HSE06's isotropic hyperfine couplings were a median of 22% from 9 measured ones. That missed our marks, but beat predicting no change between like cases. This stack's HSE06 barrier for holes from 4H-SiC into amorphous SiO₂, at its (0001) face, is 0.64 eV (23%) under the median of 4 laboratories' measurements, which span 1.1 eV. This stack's HSE06 barrier for electrons from the valence edge of 4H-SiC into amorphous SiO₂, at its (0001) face, is 0.72 eV (12%) under one laboratory's measurement. A 4×4 k-mesh moved r²SCAN's formation energies of seven defects by up to 0.03 eV (about 1%) in a stack on Si that is 12 Å wide, and a Si vacancy's by 0.18 eV (about 5%) in one of 11 Å. The search for forms had one round unless the method says two, and it can miss a lower one, above all in a glass. After one round, a harder search put some charge over 0.1 eV lower in r²SCAN in 18 of 70 random defects, by 0.55 eV on average (19% of those formation energies) and up to 1.3. After two, a third round did so in 8 of 50 others, by 0.47 eV on average (23% of those formation energies) and up to 1.0. A state with fewer than two unpaired electrons had our DFT code's light search for lower electronic states, and its standard one lowered none of 180 such states. In 139 defects, VASP's r²SCAN levels on the same structures differed by 0.02 eV on average (0.8% of the first layer's HSE06 gap).", "notes": ["In charge +1 it lies 6.2 Å into the 4H-SiC from interface 2, the C face, (000-1), of 4H-SiC under SiO₂.", "At a level outside the gap of 4H-SiC, one of the two charges would in time give its carrier to those bands. It stays at the defect here, since this thin cell's gap is wider or its own atoms hold it."], "conventions": "Edges, levels and orbitals count from each functional's own valence edge of 4H-SiC, where that layer comes nearest to the defect. A formation energy has the Fermi level there, and exchanges atoms with O₂ molecules. Atoms keep their numbers in the clean stack. The near atoms' places count from the defect's centre, with z across the layers. Each is at its periodic image nearest that, so a bond may cross the cell's edge. An IAO charge is an atom's charge in our DFT code's intrinsic atomic orbitals. A distortion includes any shift of whole layers against each other, which so small a cell can exaggerate.", "band_edges_eV": {"HSE06": {"4H-SiC": {"valence": 0.0, "conduction": 3.13}, "amorphous SiO₂": {"valence": -2.07, "conduction": 5.41}}, "HISS": {"4H-SiC": {"valence": 0.0, "conduction": 3.67}, "amorphous SiO₂": {"valence": -2.44, "conduction": 6.1}}, "TASK": {"4H-SiC": {"valence": 0.0, "conduction": 2.96}, "amorphous SiO₂": {"valence": -1.89, "conduction": 6.6}}, "r²SCAN": {"4H-SiC": {"valence": 0.0, "conduction": 2.6}, "amorphous SiO₂": {"valence": -1.66, "conduction": 4.71}}, "G₀W₀ from HSE06, in the bulk crystal, on HSE06's scale, with no like correction to the defect's levels": {"known_error": "G₀W₀'s edges aren't shown to be better than the hybrids'. It has no vertex terms or vibrations, its gap of Si is 1.41 eV, or 26% over the 1.12 measured at room temperature, and a start from r²SCAN made seven crystals' gaps 6 to 15% narrower.", "4H-SiC": {"valence": -0.68, "conduction": 3.01}}}, "lowest held charges as the Fermi level rises through the gap of 4H-SiC": {"HSE06": ["+1", "0", "−2"], "HISS": ["+1", "0", "−2"], "TASK": ["0", "−2"], "r²SCAN": ["0", "−2"]}, "charge_transition_levels": [{"charges": "+2/+1", "eV": {"HSE06": -0.18, "HISS": -0.13, "TASK": -0.4, "r²SCAN": -0.51}, "against 4H-SiC": {"under the valence edge": ["HSE06", "HISS", "TASK", "r²SCAN"]}, "in_HSE06": {"both_charges_can_be_the_lowest": true, "mass_weighted_distortion_angstrom_root_u": 10.0, "note": "The two charges differ in their bonds, so the distortion and any relaxation energy include that rebonding, which may have a barrier.", "from the edges of 4H-SiC, eV": {"over_valence": -0.18, "under_conduction": 3.32}, "from the edges of amorphous SiO₂, eV": {"over_valence": 1.88, "under_conduction": 5.59}, "at the fixed atoms of charge +2": {"vertical_level_eV": 0.37, "relaxation_energy_eV": 0.55}, "eV in a cell of twice the area": -0.21}}, {"charges": "+1/0", "eV": {"HSE06": 0.26, "HISS": 0.68, "TASK": -0.15, "r²SCAN": -0.07}, "against 4H-SiC": {"in the gap": ["HSE06", "HISS"], "under the valence edge": ["TASK", "r²SCAN"]}, "in_HSE06": {"both_charges_can_be_the_lowest": true, "mass_weighted_distortion_angstrom_root_u": 10.3, "note": "The two charges differ in their bonds, so the distortion and any relaxation energy include that rebonding, which may have a barrier.", "from the edges of 4H-SiC, eV": {"over_valence": 0.26, "under_conduction": 2.88}, "from the edges of amorphous SiO₂, eV": {"over_valence": 2.32, "under_conduction": 5.15}, "at the fixed atoms of charge +1": {"vertical_level_eV": 1.96, "relaxation_energy_eV": 1.7}, "eV in a cell of twice the area": 0.24}}, {"charges": "0/−1", "eV": {"HSE06": 4.14, "HISS": 4.65, "TASK": 3.74, "r²SCAN": 3.52}, "against 4H-SiC": {"over the conduction edge": ["HSE06", "HISS", "TASK", "r²SCAN"]}, "in_HSE06": {"both_charges_can_be_the_lowest": false, "mass_weighted_distortion_angstrom_root_u": 7.4, "note": "The two charges differ in their bonds, so the distortion and any relaxation energy include that rebonding, which may have a barrier.", "from the edges of 4H-SiC, eV": {"over_valence": 4.14, "under_conduction": -1.0}, "from the edges of amorphous SiO₂, eV": {"over_valence": 6.2, "under_conduction": 1.27}, "eV in a cell of twice the area": 4.12}}, {"charges": "0/−2", "eV": {"HSE06": 2.52, "HISS": 2.9, "TASK": 2.17, "r²SCAN": 2.07}, "against 4H-SiC": {"in the gap": ["HSE06", "HISS", "TASK", "r²SCAN"]}, "in_HSE06": {"both_charges_can_be_the_lowest": true, "mass_weighted_distortion_angstrom_root_u": 8.3, "note": "The two charges differ in their bonds, so the distortion and any relaxation energy include that rebonding, which may have a barrier.", "from the edges of 4H-SiC, eV": {"over_valence": 2.52, "under_conduction": 0.61}, "from the edges of amorphous SiO₂, eV": {"over_valence": 4.59, "under_conduction": 2.88}, "eV in a cell of twice the area": 2.53}}, {"charges": "−1/−2", "eV": {"HSE06": 0.91, "HISS": 1.14, "TASK": 0.59, "r²SCAN": 0.62}, "against 4H-SiC": {"in the gap": ["HSE06", "HISS", "TASK", "r²SCAN"]}, "in_HSE06": {"both_charges_can_be_the_lowest": false, "mass_weighted_distortion_angstrom_root_u": 1.8, "from the edges of 4H-SiC, eV": {"over_valence": 0.91, "under_conduction": 2.23}, "from the edges of amorphous SiO₂, eV": {"over_valence": 2.97, "under_conduction": 4.5}, "at the fixed atoms of charge −1": {"vertical_level_eV": 1.91, "relaxation_energy_eV": 1.01}, "eV in a cell of twice the area": 0.93}}], "U = E(q+1) + E(q−1) − 2E(q), in eV, by q": {"+1": {"HSE06": 0.44, "HISS": 0.81, "TASK": 0.24, "r²SCAN": 0.43}, "0": {"HSE06": 3.88, "HISS": 3.98, "TASK": 3.9, "r²SCAN": 3.59}, "−1": {"HSE06": -3.23, "HISS": -3.52, "TASK": -3.15, "r²SCAN": -2.9}}, "charge_states": [{"charge": "+2", "formation_energy_eV": {"HSE06": 0.97, "HISS": 0.4, "r²SCAN": 1.54}, "in_HSE06": {"net_spin_moment_mu_B": 0, "atoms": [{"atom": "O283", "bonds_angstrom": {"C102": 1.318, "Si116": 1.855, "Si87": 1.857}, "bond_angles_degrees": [104.5, 115.1, 140.4], "iao_charge": -0.5}, {"atom": "Si87", "bonds_angstrom": {"C69": 1.818, "C62": 1.823, "C64": 1.844, "O283": 1.857}, "bond_angles_degrees": [93.2, 94.1, 111.8, 115.4, 115.9, 120.6], "iao_charge": 1.22, "iao_charge_in_the_clean_stack": 1.07}, {"atom": "C102", "bonds_angstrom": {"O283": 1.318, "Si110": 1.857, "Si117": 1.857}, "bond_angles_degrees": [112.9, 112.9, 134.1], "iao_charge": -0.14, "iao_charge_in_the_clean_stack": -1.05}, {"atom": "Si116", "bonds_angstrom": {"C91": 1.819, "C96": 1.825, "O283": 1.855, "C131": 1.86}, "bond_angles_degrees": [94.2, 94.8, 114.1, 114.7, 115.5, 119.8], "iao_charge": 1.2, "iao_charge_in_the_clean_stack": 1.05}], "new_bonds_angstrom": {"Si87–O283": 1.86, "C102–O283": 1.32, "Si116–O283": 1.85}, "broken_bonds_angstrom": {"Si87–C102": 2.69, "C102–Si116": 2.53}, "largest_move_of_a_host_atom_angstrom": {"within 5 Å": 0.59, "beyond": 0.1}, "localised_orbitals": [{"eV": 0.35, "spin": "both", "filling": 0.0, "share_on_the_near_atoms": 0.73, "largest_shares": {"C102": 0.5, "O283": 0.09}}], "included_correction_for_periodic_images_eV": 0.31, "near_atoms_angstrom": {"O283": [-0.32, -0.56, 0.38], "C102": [0.66, -0.29, 1.21], "Si87": [0.13, -0.45, -1.42], "C62": [-1.11, 0.85, -1.76], "Si110": [0.74, 1.51, 1.67], "Si116": [-1.76, -0.99, 1.46], "C64": [1.89, 0.05, -1.66], "C94": [-0.61, 2.52, 0.85], "C69": [-0.24, -2.19, -1.76], "Si79": [-0.63, 2.54, -1.07], "Si117": [1.7, -1.77, 1.62], "C91": [-2.82, 0.34, 0.83], "Si76": [-2.8, 0.32, -1.08], "C97": [2.39, 1.8, 0.83], "Si82": [2.33, 1.79, -1.06], "C96": [-1.93, -2.69, 0.81], "Si81": [-1.94, -2.67, -1.1], "C131": [-1.43, -0.9, 3.29]}}, "change of HSE06's formation energy in a cell of twice the area, eV": 0.05, "higher_forms_without_the_electronic_search": {"r²SCAN": [{"eV_higher": 0.03, "net_spin_moment_mu_B": 0, "new_bonds_angstrom": {"Si87–O283": 1.85, "C102–O283": 1.34, "Si117–O283": 1.83}, "broken_bonds_angstrom": {"Si87–C102": 2.65, "C102–Si117": 2.57}}, {"eV_higher": 0.08, "net_spin_moment_mu_B": 0, "new_bonds_angstrom": {"C102–O283": 1.35, "Si110–O283": 1.82, "Si117–O283": 1.81}, "broken_bonds_angstrom": {"C102–Si110": 2.6, "C102–Si117": 2.59}}, {"eV_higher": 0.2, "net_spin_moment_mu_B": 0, "new_bonds_angstrom": {"C69–O283": 1.35, "Si81–O283": 1.81, "Si87–O283": 1.81}, "broken_bonds_angstrom": {"C69–Si81": 2.57, "C69–Si87": 2.59}}]}}, {"charge": "+1", "formation_energy_eV": {"HSE06": 0.79, "HISS": 0.26, "r²SCAN": 1.03}, "in_HSE06": {"net_spin_moment_mu_B": 1, "atoms": [{"atom": "O283", "bonds_angstrom": {"C69": 1.384, "Si87": 1.756, "Si81": 1.759}, "bond_angles_degrees": [107.2, 108.0, 144.7], "iao_charge": -0.56}, {"atom": "C69", "bonds_angstrom": {"O283": 1.384, "Si54": 1.809, "Si86": 1.812}, "bond_angles_degrees": [112.7, 113.8, 133.5], "iao_charge": -0.43, "iao_charge_in_the_clean_stack": -1.06}, {"atom": "Si81", "bonds_angstrom": {"O283": 1.759, "C67": 1.83, "C96": 1.832, "C66": 1.868}, "bond_angles_degrees": [94.7, 96.5, 113.5, 113.6, 117.4, 118.5], "iao_charge": 1.24, "iao_charge_in_the_clean_stack": 1.07}, {"atom": "Si87", "bonds_angstrom": {"O283": 1.756, "C62": 1.833, "C102": 1.838, "C64": 1.865}, "bond_angles_degrees": [94.8, 96.4, 113.5, 113.6, 116.8, 119.2], "iao_charge": 1.24, "iao_charge_in_the_clean_stack": 1.07}], "new_bonds_angstrom": {"C69–O283": 1.38, "Si81–O283": 1.76, "Si87–O283": 1.76}, "broken_bonds_angstrom": {"C69–Si81": 2.54, "C69–Si87": 2.55}, "largest_move_of_a_host_atom_angstrom": {"within 5 Å": 0.6, "beyond": 0.12}, "hirshfeld_spins": {"C69": 0.54, "O283": 0.08}, "hyperfine_couplings_MHz": [{"atom": "C69", "isotope": "C-13", "isotropic": 74.2, "principal_values": [1.2, 4.7, 216.7]}, {"atom": "Si54", "isotope": "Si-29", "isotropic": 35.4, "principal_values": [33.4, 34.6, 38.1]}, {"atom": "Si86", "isotope": "Si-29", "isotropic": 34.5, "principal_values": [32.7, 33.7, 37.1]}, {"atom": "C72", "isotope": "C-13", "isotropic": 20.4, "principal_values": [16.7, 16.8, 27.8]}], "localised_orbitals": [{"eV": 1.91, "spin": "down", "filling": 0.0, "share_on_the_near_atoms": 0.76, "largest_shares": {"C69": 0.49}}], "included_correction_for_periodic_images_eV": 0.08, "near_atoms_angstrom": {"Si87": [0.17, -0.17, -0.91], "C102": [0.2, -0.36, 0.92], "Si110": [0.64, 1.35, 1.56], "O283": [-0.68, -1.67, -1.25], "C62": [-1.1, 0.91, -1.67], "Si116": [-1.51, -0.88, 1.53], "C64": [1.86, 0.02, -1.67], "Si117": [1.49, -1.64, 1.49], "C94": [-0.63, 2.56, 0.86], "Si79": [-0.64, 2.61, -1.04], "C91": [-2.78, 0.34, 0.87], "Si76": [-2.8, 0.36, -1.02], "C97": [2.33, 1.78, 0.83], "Si82": [2.34, 1.77, -1.05], "C69": [0.13, -2.46, -2.03], "C96": [-1.96, -2.62, 0.91], "Si81": [-2.14, -2.6, -0.91], "Si86": [1.24, -3.54, -1.08], "C67": [-3.28, -1.37, -1.66], "Si54": [-0.13, -2.2, -3.8], "C66": [-2.27, -4.3, -1.68]}}, "change of HSE06's formation energy in a cell of twice the area, eV": 0.02, "higher_forms_without_the_electronic_search": {"HSE06": [{"eV_higher": 0.24, "net_spin_moment_mu_B": 1, "new_bonds_angstrom": {"Si87–O283": 1.62, "C102–O283": 1.32}, "broken_bonds_angstrom": {"Si87–C102": 2.84}}], "r²SCAN": [{"eV_higher": 0.05, "net_spin_moment_mu_B": 1, "new_bonds_angstrom": {"Si87–O283": 1.74, "C102–O283": 1.39, "Si116–O283": 1.78}, "broken_bonds_angstrom": {"Si87–C102": 2.66, "C102–Si116": 2.41}}, {"eV_higher": 0.09, "net_spin_moment_mu_B": 1, "new_bonds_angstrom": {"Si87–O283": 1.6, "C102–O283": 1.35}, "broken_bonds_angstrom": {"Si87–C102": 2.85}}, {"eV_higher": 0.13, "net_spin_moment_mu_B": 1, "new_bonds_angstrom": {"C69–O283": 1.4, "Si86–O283": 1.76, "Si87–O283": 1.75}, "broken_bonds_angstrom": {"C69–Si86": 2.53, "C69–Si87": 2.56}}]}}, {"charge": "0", "formation_energy_eV": {"HSE06": 1.04, "HISS": 0.94, "r²SCAN": 0.95}, "in_HSE06": {"net_spin_moment_mu_B": 0, "atoms": [{"atom": "O283", "bonds_angstrom": {"C102": 1.385, "Si87": 1.584}, "bond_angles_degrees": [143.1], "iao_charge": -0.68}, {"atom": "Si87", "bonds_angstrom": {"O283": 1.584, "C69": 1.846, "C64": 1.848, "C62": 1.869}, "bond_angles_degrees": [85.8, 102.7, 109.5, 115.4, 117.9, 118.9], "iao_charge": 1.28, "iao_charge_in_the_clean_stack": 1.07}, {"atom": "C102", "bonds_angstrom": {"O283": 1.385, "Si117": 1.843, "Si116": 1.856, "Si110": 1.864}, "bond_angles_degrees": [86.2, 95.3, 116.2, 117.0, 117.4, 118.5], "iao_charge": -0.64, "iao_charge_in_the_clean_stack": -1.05}], "new_bonds_angstrom": {"Si87–O283": 1.58, "C102–O283": 1.38}, "broken_bonds_angstrom": {"Si87–C102": 2.82}, "largest_move_of_a_host_atom_angstrom": {"within 5 Å": 0.48, "beyond": 0.08}, "included_correction_for_periodic_images_eV": 0.0, "near_atoms_angstrom": {"O283": [0.0, 0.0, 0.0], "C102": [0.24, -0.43, 1.29], "Si87": [0.22, -0.39, -1.52], "Si110": [0.66, 1.34, 1.67], "C62": [-1.11, 0.88, -1.89], "Si116": [-1.52, -0.94, 1.63], "C64": [1.99, 0.06, -1.81], "C94": [-0.61, 2.52, 0.87], "Si117": [1.55, -1.7, 1.58], "Si79": [-0.62, 2.51, -1.07], "C69": [-0.2, -2.17, -1.77], "C91": [-2.72, 0.31, 0.86], "Si76": [-2.72, 0.32, -1.06], "C97": [2.33, 1.75, 0.83], "Si82": [2.33, 1.77, -1.07], "C96": [-1.88, -2.63, 0.85], "Si81": [-1.89, -2.62, -1.06]}}, "change of HSE06's formation energy in a cell of twice the area, eV": 0.0, "higher_forms_without_the_electronic_search": {"r²SCAN": [{"eV_higher": 0.05, "net_spin_moment_mu_B": 0, "new_bonds_angstrom": {"Si86–O283": 1.58, "C101–O283": 1.39}, "broken_bonds_angstrom": {"Si86–C101": 2.83}}, {"eV_higher": 0.2, "net_spin_moment_mu_B": 0, "new_bonds_angstrom": {"C102–O283": 1.41, "Si117–O283": 1.58}, "broken_bonds_angstrom": {"C102–Si117": 2.81}}, {"eV_higher": 0.29, "net_spin_moment_mu_B": 0, "new_bonds_angstrom": {"C101–O283": 1.41, "Si117–O283": 1.58}, "broken_bonds_angstrom": {"C101–Si117": 2.81}}, {"eV_higher": 0.42, "net_spin_moment_mu_B": 0, "new_bonds_angstrom": {"C69–O283": 1.42, "Si81–O283": 2.0, "Si87–O283": 1.59}, "broken_bonds_angstrom": {"C69–Si87": 2.78}}, {"eV_higher": 0.48, "net_spin_moment_mu_B": 0, "new_bonds_angstrom": {"Si87–O283": 2.04, "C102–O283": 1.41, "Si116–O283": 1.59}, "broken_bonds_angstrom": {"C102–Si116": 2.78}}, {"eV_higher": 3.35, "net_spin_moment_mu_B": 2, "new_bonds_angstrom": {"Si76–O283": 1.95, "Si81–O283": 1.98, "Si87–O283": 1.78, "Si116–O283": 1.77}}]}}, {"charge": "−1", "formation_energy_eV": {"HSE06": 5.18, "HISS": 5.6, "r²SCAN": 4.47}, "in_HSE06": {"net_spin_moment_mu_B": 1, "atoms": [{"atom": "O283", "bonds_angstrom": {"Si116": 1.748, "Si87": 1.757, "Si76": 1.917, "Si81": 1.961}, "bond_angles_degrees": [101.2, 105.5, 106.4, 106.8, 107.3, 126.9], "iao_charge": -0.78}, {"atom": "C102", "bonds_angstrom": {"Si110": 1.849, "Si117": 1.849, "Si87": 2.038, "Si116": 2.039}, "bond_angles_degrees": [100.6, 108.5, 108.7, 109.8, 110.0, 117.8], "iao_charge": -0.91, "iao_charge_in_the_clean_stack": -1.05}], "new_bonds_angstrom": {"Si76–O283": 1.92, "Si81–O283": 1.96, "Si87–O283": 1.76, "Si116–O283": 1.75}, "largest_move_of_a_host_atom_angstrom": {"within 5 Å": 0.16, "beyond": 0.06}, "hirshfeld_spins": {"C102": 0.33, "O283": 0.25, "C67": 0.05}, "hyperfine_couplings_MHz": [{"atom": "C102", "isotope": "C-13", "isotropic": 117.7, "principal_values": [75.8, 77.2, 200.0]}, {"atom": "O283", "isotope": "O-17", "isotropic": -60.6, "principal_values": [-161.7, -10.2, -10.0]}, {"atom": "C67", "isotope": "C-13", "isotropic": 28.5, "principal_values": [21.9, 22.3, 41.4]}, {"atom": "Si116", "isotope": "Si-29", "isotropic": 16.8, "principal_values": [9.5, 20.2, 20.8]}], "localised_orbitals": [{"eV": 1.83, "spin": "down", "filling": 0.0, "share_on_the_near_atoms": 0.76, "largest_shares": {"C102": 0.31, "O283": 0.21, "C67": 0.05}}], "included_correction_for_periodic_images_eV": 0.09, "near_atoms_angstrom": {"C102": [0.34, -0.39, 0.93], "Si87": [0.19, -0.43, -1.1], "O283": [-1.31, -0.84, -0.27], "Si110": [0.63, 1.34, 1.51], "C62": [-1.02, 0.92, -1.78], "Si116": [-1.55, -0.93, 1.46], "C64": [1.94, 0.07, -1.7], "Si117": [1.51, -1.7, 1.49], "C94": [-0.65, 2.53, 0.84], "C69": [-0.12, -2.2, -1.77], "Si79": [-0.61, 2.57, -1.08], "Si76": [-2.67, 0.3, -0.98], "C91": [-2.86, 0.39, 0.95], "C97": [2.33, 1.78, 0.82], "Si82": [2.35, 1.78, -1.07], "Si81": [-1.85, -2.58, -1.0], "C96": [-1.95, -2.75, 0.93]}}, "change of HSE06's formation energy in a cell of twice the area, eV": -0.01}, {"charge": "−2", "formation_energy_eV": {"HSE06": 6.09, "HISS": 6.73, "r²SCAN": 5.09}, "in_HSE06": {"net_spin_moment_mu_B": 0, "atoms": [{"atom": "O283", "bonds_angstrom": {"Si116": 1.773, "Si76": 1.781, "Si87": 1.785, "Si81": 1.797}, "bond_angles_degrees": [108.4, 108.8, 109.0, 109.9, 110.2, 110.4], "iao_charge": -0.9}], "new_bonds_angstrom": {"Si76–O283": 1.78, "Si81–O283": 1.8, "Si87–O283": 1.78, "Si116–O283": 1.77}, "largest_move_of_a_host_atom_angstrom": {"within 5 Å": 0.15, "beyond": 0.05}, "included_correction_for_periodic_images_eV": 0.33, "near_atoms_angstrom": {"C102": [0.34, -0.39, 0.95], "Si87": [0.13, -0.44, -1.01], "O283": [-1.48, -0.9, -0.39], "Si110": [0.67, 1.31, 1.52], "Si116": [-1.47, -0.91, 1.39], "C62": [-1.03, 0.92, -1.77], "C64": [1.91, 0.06, -1.68], "Si117": [1.53, -1.65, 1.5], "C94": [-0.62, 2.53, 0.85], "C69": [-0.13, -2.21, -1.76], "Si79": [-0.62, 2.56, -1.07], "Si76": [-2.69, 0.25, -1.0], "C91": [-2.84, 0.4, 0.95], "C97": [2.35, 1.79, 0.83], "Si82": [2.34, 1.77, -1.06], "Si81": [-1.88, -2.54, -1.01], "C96": [-1.92, -2.75, 0.93]}}, "change of HSE06's formation energy in a cell of twice the area, eV": 0.01, "higher_forms_without_the_electronic_search": {"r²SCAN": [{"eV_higher": 0.08, "net_spin_moment_mu_B": 0, "new_bonds_angstrom": {"Si80–O283": 1.79, "Si81–O283": 1.79, "Si86–O283": 1.79, "Si113–O283": 1.78}}]}}], "to_add_to_HSE06's_formation_energies_eV": {"with O from amorphous SiO₂ that is in equilibrium with the element Si": 4.29}, "agreement_of_the_functionals": {"formation_energies_of_one_sign": "5 of 5"}, "run_times": ["r²SCAN relaxation in our DFT code, 31 runs (282 to 283 atoms): 48 to 503 s each on 16 vCPUs (AMD EPYC, AMD EPYC 9755, Intel Xeon, Intel Xeon 6975P-C, Intel Xeon Platinum 8488C).", "search of the defect's forms with the learned potential PET-MAD, 2 runs (283 atoms): 618 to 695 s each on 16 vCPUs (AMD EPYC).", "r²SCAN single point with a search for lower states in our DFT code, 6 runs (282 to 283 atoms): 100 to 388 s each on 16 vCPUs (AMD EPYC, Intel Xeon).", "r²SCAN rough single points on the proposed forms in our DFT code, 8 runs (283 atoms): 75 to 239 s each on 16 vCPUs (AMD EPYC, Intel Xeon, Intel Xeon 6975P-C).", "relaxations with a learned potential, and not DFT, 10 runs (283 atoms): 7 to 18 s each on one shared H100.", "HSE06 relaxation in our DFT code, 7 runs (282 to 283 atoms): 221 to 2,194 s each on 16 vCPUs (AMD EPYC, Intel Xeon).", "HSE06 single point with a search for lower states in our DFT code (282 atoms): 29 s on one H200.", "HSE06 single point with a search for lower states in our DFT code, 8 runs (283 atoms): 509 to 1,875 s each on 32 vCPUs (AMD EPYC, Intel Xeon).", "HISS single point with a search for lower states in our DFT code, 5 runs (283 atoms): 464 to 965 s each on 32 vCPUs (AMD EPYC, Intel Xeon).", "HISS single point with a search for lower states in our DFT code (282 atoms): 53 s on one H200.", "TASK single point with a search for lower states in our DFT code, 6 runs (282 to 283 atoms): 84 to 280 s each on 16 vCPUs (AMD EPYC, Intel Xeon).", "HSE06 relaxation in our DFT code (564 atoms): 32 s on one H200.", "HSE06 relaxation in our DFT code, 5 runs (565 atoms): 27 to 63 s each on one H100."]}